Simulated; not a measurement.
{"formula": "In1.5Lu0.5O3", "space_group": "Ia-3", "property": "random alloy", "of": {"alloy": "(In1-xLux)2O3", "x": 0.25}, "method": {"name": "r²SCAN on a special quasirandom cell of 120 atoms, at 0 K and without the entropy of mixing; the gap is HSE06's without spin–orbit coupling, self-consistent on one k-point, plus what a dense mesh adds in the end members, and with degenerate band edges averaged", "program": "The DFT code, and icet 4.0 for the arrangement", "known_error": "In our tests on 31 oxides and halides of Zn, Cd, Ga, In, Ge, Sn or Sb, HSE06's gap was nearly always narrower than the measured one, by 0.55 eV on average; in 15 alloys, mostly of tetrahedral semiconductors, its bowing was 0.2 eV off on average."}, "notes": ["The distances are means over each shared site's 6 nearest atoms.", "Lu is spread evenly over 2 kinds of site, though real atoms may prefer one.", "Our list of phases has no other structure of this formula, so none was compared."], "structure": {"cell": {"a": 10.217}, "sites": [[{"In": 0.75, "Lu": 0.25}, "8a", 0, 0, 0], [{"In": 0.75, "Lu": 0.25}, "24d", 0.2834, 0, 0.25], ["O", "48e", 0.096, 0.1411, 0.6312]], "relaxed_in": "r²SCAN", "starting_structure": "one between the relaxed In2O3 and Lu2O3, both begun in the structure of In2O3, which is a measured one from the Crystallography Open Database"}, "values": {"band_gap_eV": 3.21, "band_gap_with_spin_orbit_eV": null, "gap_type": "direct", "valence_top_at": "Γ", "conduction_bottom_at": "Γ", "bowing_at_this_x_eV": 0.42, "end_members_gaps_in_this_structure_eV": {"In2O3": 2.6, "Lu2O3": 5.36}, "mixing_energy_meV_per_atom": 18.6, "interaction_parameter_eV_per_shared_site": 0.248, "formation_energy_eV_per_atom": -2.334, "density_g_per_cm3": 7.67, "volume_Å3_per_atom": 13.33, "volume_above_vegards_law_percent": 0.3, "mean_nearest_neighbour_distances_Å": {"In–O": 2.2, "Lu–O": 2.22}}, "ground_state": {"method": "r²SCAN", "program": "dft", "energy_above_hull_meV_per_atom": 19}, "notes_on_the_results": {"notes": ["The gap with spin–orbit coupling has no value, since the coupling was calculated in r²SCAN, whose valence top here is probably Lu's 4f level, which HSE06 puts deeper.", "The structure is the supercell's average, in In2O3's symmetry, and the atoms lie up to 0.06 Å from its sites. A learned potential took the relaxation's first steps, and DFT finished it.", "The formation energy is relative to tetragonal In, hcp Lu (ferromagnetic in r²SCAN, unlike the real metal; the moments lower it by about 25 meV per atom) and O₂ molecules."]}, "run_times": {"this_property": ["The learned potential PET-MAD, first guess at the structure, which DFT may not use, 2 runs (40 atoms): 12 to 16 s each on 4 vCPUs (Intel Xeon).", "r²SCAN single point, 4 runs (40 atoms): from 15 s (24 k-points) to 88 s (3×3×3 k-mesh, spin-polarised) on 4 vCPUs, summing to 3.0 min.", "r²SCAN single point (40 atoms, 5×5×5 k-mesh): 3 s on one H100 GPU.", "r²SCAN single point, 2 runs (40 atoms): 24 s (5×5×5 k-mesh) and 39 s (3×3×3 k-mesh, spin-polarised) on 16 vCPUs (AMD EPYC).", "r²SCAN relaxation (40 atoms, 3×3×3 k-mesh, 6 steps): 6 s on one H100 GPU.", "r²SCAN relaxation, 4 runs: from 29 s (40 atoms, 3×3×3 k-mesh, 2 steps) to 6.2 min (120 atoms, 2×2×2 k-mesh, 4 steps) on 16 vCPUs, summing to 8.9 min.", "r²SCAN single point with band energies (40 atoms, 3×3×3 k-mesh, bands at 25 k-points): 3 s on one H100 GPU.", "r²SCAN single point with band energies, 4 runs (40 atoms, bands at 2 k-points): from 14 s (3×3×3 k-mesh) to 29 s (3 k-points) on 4 vCPUs, summing to 84 s.", "r²SCAN single point with band energies, 2 runs: 29 s (40 atoms, 3×3×3 k-mesh, bands at 25 k-points) and 8.4 min (120 atoms, 1 k-point, bands at 13 k-points) on 16 vCPUs.", "The learned potential PET-MAD, relaxations of the shaken end members, with the choice of their supercell (120 atoms): 64 s on 4 vCPUs (Intel Xeon).", "HSE06 single point with band energies, 2 runs (40 atoms, 3×3×3 k-mesh, bands at 2 k-points): 2.2 to 4.2 min each on 32 vCPUs (Intel Xeon).", "HSE06 single point with band energies, 2 runs (40 atoms, 3 k-points, bands at 2 k-points): 4.5 to 9.5 min each on 16 vCPUs (Intel Xeon).", "icet and the learned potential PET-MAD, search for a special quasirandom structure, and its relaxation to start DFT from (120 atoms): 52 s on 4 vCPUs (Intel Xeon).", "r²SCAN+SOC single point with band energies, 2 runs (40 atoms, 3 k-points, bands at 2 k-points): 4.7 to 13 min each on 4 vCPUs (Intel Xeon).", "r²SCAN+SOC single point with band energies (120 atoms, 1 k-point, bands at 1 k-point): 40 min on 16 vCPUs (Intel Xeon).", "HSE06 single point with unfolded bands, 2 runs (120 atoms, 1 k-point, bands at 1 k-point): 31 to 56 min each on 16 vCPUs.", "Together these used 48 vCPU-hours and 11 s of an H100.", "Its runs, timed or not, include those on its pure end members."]}}